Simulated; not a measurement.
{"formula": "NdPdBi", "space_group": "F-43m", "property": "Pockels effect", "method": {"name": "r²SCAN perturbation theory for χ⁽²⁾, the Raman tensors and the Born charges, and r²SCAN+rVV10 finite displacements for the vibrations at Γ, in a clamped cell at 0 K and at low optical frequency", "program": "Our DFT code, with our own scripts for combining those by Veithen, Gonze and Ghosez's formula", "known_error": "The error of these figures isn't known, since our tests against measurement counted no such run."}, "notes": ["A direction in square brackets is a lattice vector's.", "If spin–orbit coupling, which this response leaves out, makes the real gap narrower than r²SCAN's is without it, the electrons' response is probably larger, and if it closes or inverts the gap these values don't hold.", "The remaining notes are on the crystal's structure and ground state.", "Nd is calculated as trivalent, with its 4f electrons held in the core, so their moment and levels are left out. Its PAW file is pslibrary's, regenerated with an added f projector that was set by agreement with VASP.", "Without spin–orbit coupling, the gap in r²SCAN+rVV10 of a compound of Pb, Bi or Po can be far wider than the real one, as it is in PbTe and Bi₂Te₃."], "caution": "Some of these results are doubtful; see the notes after them.", "structure": {"cell": {"a": 6.785}, "sites": [["Nd", "4a", 0, 0, 0], ["Pd", "4c", 0.25, 0.25, 0.25], ["Bi", "4b", 0.5, 0.5, 0.5]], "relaxed_in": "r²SCAN+rVV10", "starting_structure": "a calculated one from the Materials Project"}, "values": {"largest_r_pm_per_V": null, "largest_n3r_pm_per_V": null, "largest_n3r_over_the_permittivity_along_the_field_pm_per_V": null}, "ground_state": {"method": "r²SCAN+rVV10", "program": "our DFT code", "energy_above_hull_meV_per_atom": 0, "magnetic_order_without_4f_moments": "none"}, "notes_on_the_results": {"notes": ["This run failed a check, so its figures are only in these notes, as calculated, and aren't given as values. In r²SCAN+rVV10 the gap is only 0.23 eV, under our limit of 0.3 eV, below which a response of third order may be far off. In r²SCAN+rVV10 the least direct gap is only 0.58 eV, under our limit of 0.7 eV, below which a response of third order depends strongly on the gap, and may not be converged.", "The electrons' response keeps r²SCAN's own gap, which is about 0.2 eV on its k-mesh, though a mesh can miss the band edges. The cell is clamped, as above its acoustic resonances, so the part that a piezoelectric strain adds is left out.", "r in pm/V, with its electrons' and its ions' parts in brackets, and x, y and z along a, b and c: r₄₁ = +15.0 (+15.0, −0.07), and symmetry gives the rest.", "The largest coefficient for any polarisation of the light and direction of the field is 17.3 pm/V, for light polarised along [111] and a field along [111]. The clamped permittivity along that field is 21.9.", "Of that coefficient, taken as positive, the electrons give +17.4 pm/V and the ions −0.08. The ions' largest parts come from the vibrations at 141 cm⁻¹ (−0.26 pm/V, with its kinetic energy 56% on Nd and 41% on Pd) and 118 cm⁻¹ (+0.18 pm/V, with 52% on Bi, 36% on Pd and 12% on Nd).", "The electrons' refractive index n at low frequency is 4.466. A field E changes the refractive index n by −n³rE/2.", "The product n³r reaches 1539 pm/V, for about the same light and field as r.", "The ratio of n³r to the clamped permittivity along the field reaches 70.2 pm/V, for about the same light and field as r.", "The remaining notes are on the crystal's structure and ground state.", "Learned potentials relaxed some other structures of this formula and put them higher, and DFT didn't calculate them, so one may still be lower.", "A further run in VASP shows that spin–orbit coupling may open, close or invert a gap in the ground state."]}, "run_times": {"this_property": ["Our DFT code, r²SCAN DFPT Raman tensors and χ⁽²⁾ with their ground state (3 atoms, 5×5×5 k-mesh, 8×8×8 non-uniform k-mesh for the field's response in a reduced basis): 2.7 min on 16 vCPUs (AMD EPYC).", "Our DFT code, r²SCAN+rVV10 finite-difference Γ-point phonons with their ground state (3 atoms, 8×8×8 k-mesh): 58 s on 4 vCPUs (AMD EPYC).", "Our DFT code, r²SCAN DFPT permittivity and Born charges with their ground state (3 atoms, 8×8×8 k-mesh, 10×10×10 non-uniform k-mesh for the field's response in a reduced basis): 85 s on 4 vCPUs (AMD EPYC).", "Together these used 53 vCPU-minutes."]}}